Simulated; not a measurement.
{"conductor": "CuAl2 (θ phase)", "boundary": "(101)[010] symmetric tilt boundary", "disorientation_deg": 77, "guest": "Cl in place of Al", "series": ["The resistance that guests add to the (101)[010] symmetric tilt boundary of CuAl2 (θ phase)", "The resistance that Cl adds to conductors' grain boundaries"], "method": "Landauer transmission at zero bias between two semi-infinite perfect crystals, from plane-wave PAW DFT in our DFT code, in r²SCAN, PBEsol and LAK (the meta-GGA of Lebeda, Aschebrock and Kümmel), all on one structure. The junction's potential comes from a slab of 81 atoms, with about 15 Å or more of each crystal, k-points that span 38 Å or more, a Gaussian smearing of 0.1 eV and no search for lower electronic states. Each crystal's potential comes from a bulk run of its own. The plane waves fade out smoothly around 450 eV in r²SCAN, 390 eV in PBEsol and 570 eV in LAK. The conductance per area, G, is averaged over the electrons' energies at 300 K, with the atoms at rest, and is summed over 1,984 inequivalent k-points in r²SCAN, which the program refined. With G₁ and G₂ the perfect crystals' ballistic conductances, the specific resistance is 1/G − (1/G₁ + 1/G₂)/2, a formula that takes the arriving electrons' directions to be randomised. 1 fΩ m² is 10⁻¹⁵ Ω m². Those sizes and methods are of the cell with 4.34 guests per nm². The clean boundary has the same cutoffs, in its own repeat.", "structure_found_by": "The clean boundary is flat, ordered and at 0 K. 2,770 trials on interatomic potentials, ranked by the learned potential PET-MAD, proposed its forms, at the crystal's own composition. r²SCAN relaxed the best in a periodic bicrystal, whose boundaries are about 13 Å apart, and this is the lowest that ended soundly, or the simplest that ties with it. It was then set between two perfect crystals at r²SCAN's lattice, which were held at the offset of that bicrystal's grains, and r²SCAN relaxed the 21 Å between them again, in a slab with about 7 Å or more of each. At 1.08 guests per nm², a learned potential proposed the guest's sites, r²SCAN relaxed 5 of them, and the lowest sound one was taken. Each denser cell starts from that site in a smaller repeat, with no new search, so it needn't be the lowest form at its coverage, and whether it would form wasn't calculated. Every cell was relaxed as a bicrystal with guests at one of its two boundaries, whose grains could part and slide, and then between perfect crystals as the clean one was. The guests are an ordered array, and not a random one. The dilute guest had no moment over 0.1 μB, so no cell has spin.", "tests": "On 15 ordered grain boundaries in 11 conductors, 25 Å of each crystal in the slab changed the resistance by at most 0.5%. Relaxing a region about 10 Å thicker around each of those boundaries changed its resistance by at most 2%. As a second code, SIESTA with TBtrans repeated 200 of our smaller ordered boundaries in PBEsol, on the same structures and by the same formula. Of those, 95 had a guest, and 183 were drawn at random. It gave no result on 2 more. Our DFT code's whole resistance differed from SIESTA's by a median 1.3%, and by at most 20%. In seven null tests, in which the guest was the host's own atom in a shaken supercell, the resistance came within 1.5% of the clean boundary's, and our margin for a real change is twice that. Without the refined run, what the guests add in the main method moved by a median 0.2% of the clean boundary's resistance, and by at most 3%, in 51 cells of 19 cases. A null test at copper's coherent twin was then 3.6% off, so without that run the margin is 7% at a boundary that reflects under a tenth.", "lab_check": "We found no usable measurement of what a known amount of an impurity adds to a boundary's resistance. On elemental metals' clean boundaries this method missed its lab check, as in earlier studies, since real polycrystals resisted up to several times as much.", "the_dilute_site": {"about": "In r²SCAN, PBEsol and RPBE, on r²SCAN's structures, scaled to each method's lattice, at a fixed length and at 0 K. A negative energy favours the boundary over the guest's lowest such site in the bulk. In 20 tests, twice the area moved such an energy by about 0.04 eV on average (3 to 6% of the mean size), and by 0.2 eV at most. The lab check above isn't of these energies.", "sort": "in place of Al", "distance_from_the_boundary's_plane_A": 0.0, "segregation_energy_eV": {"r²SCAN": -1.12, "PBEsol": -1.05, "RPBE": -1.04}}, "by_coverage": [{"guests_per_nm2": 1.08, "guests'_spacing_along_their_rows_and_between_those_A": [9.8, 9.5], "doubts": ["Some of these results are doubtful; see the notes after them."], "results": {"r²SCAN": {"specific_resistance_fOhm_m2": 0.761, "conductance_per_fOhm_m2": 0.5603, "perfect_crystal's_ballistic_conductance_per_fOhm_m2": 0.977, "percent_of_channels_reflected": 42.6, "program's_estimate_of_the_k_sum's_error_in_the_conductance_percent": 0.8}, "PBEsol": {"specific_resistance_fOhm_m2": 0.704, "conductance_per_fOhm_m2": 0.5908, "perfect_crystal's_ballistic_conductance_per_fOhm_m2": 1.01, "percent_of_channels_reflected": 41.6, "program's_estimate_of_the_k_sum's_error_in_the_conductance_percent": 0.7}, "LAK": {"specific_resistance_fOhm_m2": 0.782, "conductance_per_fOhm_m2": 0.5472, "perfect_crystal's_ballistic_conductance_per_fOhm_m2": 0.957, "percent_of_channels_reflected": 42.8, "program's_estimate_of_the_k_sum's_error_in_the_conductance_percent": 0.8}}, "clean_boundary's_specific_resistance_fOhm_m2": {"r²SCAN": 0.669, "PBEsol": 0.638, "LAK": 0.677}, "added_resistance_fOhm_m2": {"r²SCAN": 0.092, "PBEsol": 0.067, "LAK": 0.106}, "added_as_percent_of_the_clean": {"r²SCAN": 14, "PBEsol": 10, "LAK": 16}, "agreement": "All 3 methods with a value have it raise the resistance, by 10% to 16%.", "in_r²SCAN": {"guest's_neighbours_within_1.25_times_its_shortest_bonds_A": {"Al": [2.39, 2.39, 2.84], "Cu": [2.94]}, "widening_over_the_clean_boundary_A": 0.09, "grains'_slide_from_the_start_A": 0.0, "largest_change_in_a_distance_under_3.5_A_from_the_start_A": 0.04, "guest's_Bader_charge_e": "left out, as the program doubted its basins"}, "notes_on_the_results": {"doubts": ["In r²SCAN and PBEsol and LAK this cell or the clean one lacks the second, refined self-consistent run, so their difference is less sure."]}}, {"guests_per_nm2": 4.34, "guests'_spacing_along_their_rows_and_between_those_A": [4.9, 4.7], "doubts": ["Some of these results are doubtful; see the notes after them."], "results": {"r²SCAN": {"specific_resistance_fOhm_m2": 1.04, "conductance_per_fOhm_m2": 0.4843, "perfect_crystal's_ballistic_conductance_per_fOhm_m2": 0.977, "percent_of_channels_reflected": 50.4, "program's_estimate_of_the_k_sum's_error_in_the_conductance_percent": 0.6}, "PBEsol": {"specific_resistance_fOhm_m2": 0.961, "conductance_per_fOhm_m2": 0.513, "perfect_crystal's_ballistic_conductance_per_fOhm_m2": 1.01, "percent_of_channels_reflected": 49.3, "program's_estimate_of_the_k_sum's_error_in_the_conductance_percent": 0.7}, "LAK": {"specific_resistance_fOhm_m2": 1.07, "conductance_per_fOhm_m2": 0.4736, "perfect_crystal's_ballistic_conductance_per_fOhm_m2": 0.957, "percent_of_channels_reflected": 50.5, "program's_estimate_of_the_k_sum's_error_in_the_conductance_percent": 0.7}}, "clean_boundary's_specific_resistance_fOhm_m2": {"r²SCAN": 0.669, "PBEsol": 0.638, "LAK": 0.677}, "added_resistance_fOhm_m2": {"r²SCAN": 0.373, "PBEsol": 0.323, "LAK": 0.39}, "added_as_percent_of_the_clean": {"r²SCAN": 56, "PBEsol": 51, "LAK": 58}, "agreement": "All 3 methods with a value have it raise the resistance, by 51% to 58%.", "in_r²SCAN": {"guest's_neighbours_within_1.25_times_its_shortest_bonds_A": {"Al": [2.46, 2.56, 2.56, 2.7], "Cu": [2.78, 3.1]}, "widening_over_the_clean_boundary_A": 0.26, "grains'_slide_from_the_start_A": 0.01, "largest_change_in_a_distance_under_3.5_A_from_the_start_A": 0.29, "guest's_Bader_charge_e": -1.04}, "notes_on_the_results": {"doubts": ["In r²SCAN and PBEsol and LAK this cell or the clean one lacks the second, refined self-consistent run, so their difference is less sure."]}}], "the_boundary": {"about": "In r²SCAN, for the clean boundary in the periodic bicrystal. A bond joins unlike atoms within 3.2 Å. An atom is disturbed if its neighbours lie, as a root mean square, over a tenth of the shortest bond from their places in either grain. So small an energy is sensitive to the k-points. ", "lattice_constants_A": [6.001, 6.001, 4.8], "energy_J_m2": 0.232, "excess_volume_A3_per_A2": 0.16, "repeat's_area_A2": 23.1, "the_boundary's_plane_is": "a mirror", "disturbed_atoms_per_nm2": 13.0, "net_bonds_missing_per_nm2": 0.0, "shortest_distances_A": {"bicrystal": {"Al–Al": 2.66, "Al–Cu": 2.4, "Cu–Cu": 2.41}, "bulk": {"Al–Al": 2.7, "Al–Cu": 2.56, "Cu–Cu": 2.4}}}, "structure_at_4.34_guests_per_nm2": {"guest's_place_among_the_atoms_between_counted_from_0": 17, "repeat_in_the_plane_A": [[3.0007, 3.8423, 0.0], [-3.0007, 3.8423, 0.0]], "lower_crystal": {"fills_the_heights_below_A": 2.898, "vectors_A": [[3.0007, 3.8423, 0.0], [-3.0007, 3.8423, 0.0], [0.0, 2.9978, 3.7484]], "atoms_A": [["Cu", 2.976, 5.421, 3.835], ["Cu", 2.976, 6.92, 5.709], ["Al", 6.932, 3.925, 3.495], ["Al", 2.02, 4.573, 6.049], ["Al", 3.931, 3.075, 4.175], ["Al", 5.021, 5.424, 5.369]]}, "atoms_between_A": [["Al", 0.931, 3.924, 3.483], ["Cu", -0.02, 1.578, 3.829], ["Al", -2.065, 3.077, 4.185], ["Al", -0.968, 5.417, 5.37], ["Cu", -0.007, 3.069, 5.703], ["Al", 2.04, 4.563, 6.039], ["Al", -2.037, 3.071, 7.247], ["Cu", 0.003, 4.57, 7.569], ["Al", 0.968, 2.224, 7.909], ["Al", 2.035, 4.556, 9.102], ["Cu", 0.018, 6.069, 9.459], ["Al", -0.942, 3.76, 9.776], ["Al", 0.993, 2.272, 10.94], ["Cu", 3.0, 3.816, 11.318], ["Al", 1.348, 5.627, 11.635], ["Al", 2.129, 2.984, 13.4], ["Cu", 0.211, 1.404, 13.4], ["Cl", -0.117, 4.485, 13.4], ["Al", 1.346, 5.625, 15.164], ["Cu", 3.0, 3.815, 15.482], ["Al", 0.992, 2.272, 15.859], ["Al", -0.943, 3.759, 17.023], ["Cu", 0.017, 6.068, 17.34], ["Al", 2.034, 4.555, 17.697], ["Al", 0.966, 2.223, 18.89], ["Cu", 0.002, 4.57, 19.23], ["Al", -2.039, 3.07, 19.552], ["Al", 2.038, 4.562, 20.76], ["Cu", -0.009, 3.068, 21.096], ["Al", -0.969, 5.417, 21.43], ["Al", -2.067, 3.077, 22.615], ["Cu", -0.022, 1.578, 22.97], ["Al", 0.929, 3.924, 23.316]], "upper_crystal": {"fills_the_heights_above_A": 23.901, "vectors_A": [[-3.0007, -3.8423, 0.0], [3.0007, -3.8423, 0.0], [0.0, -2.9978, 3.7484]], "atoms_A": [["Cu", -3.028, 2.232, 17.342], ["Cu", -3.028, 0.733, 19.216], ["Al", -6.984, 3.728, 17.001], ["Al", -2.072, 3.08, 19.556], ["Al", -3.983, 4.579, 17.682], ["Al", -5.073, 2.229, 18.876]]}}, "run_times": ["r²SCAN relaxation between two leads, in our DFT code, 3 runs (57 to 228 atoms): 9 to 16 s each on one H200.", "r²SCAN relaxation of a bicrystal and its third vector, in our DFT code, 2 runs (168 atoms): 11 s each on one H200.", "r²SCAN transmission in our DFT code (324 atoms): 368 s on one H100.", "PBEsol transmission in our DFT code (324 atoms): 303 s on one H100.", "LAK transmission in our DFT code (324 atoms): 492 s on one H100.", "r²SCAN transmission in our DFT code, 2 runs (81 atoms): 820 to 877 s each on 32 vCPUs (AMD EPYC, Intel Xeon).", "PBEsol transmission in our DFT code, 2 runs (81 atoms): 498 to 522 s each on 32 vCPUs (AMD EPYC).", "LAK transmission in our DFT code, 2 runs (81 atoms): 1,171 to 2,753 s each on 32 vCPUs (AMD EPYC, Intel Xeon).", "r²SCAN relaxation of a bicrystal and its third vector, in our DFT code, 2 runs (42 atoms): 17 to 44 s each on 16 vCPUs (AMD EPYC)."]}